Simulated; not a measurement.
{"formula": "Li2GeF6", "space_group": "P321", "property": "relaxed structure and formation energy", "method": {"name": "r²SCAN", "program": "dft", "known_error": "On oxides and halides in our tests, it missed measured formation enthalpies by 0.07 eV per atom and volumes by 1% on average. Its competing phases and elements may have used one too. Put on one zero, their energies agreed within 0.13 meV per atom in nine of ten, but about one magnetic run in fifty ended in another state."}, "notes": ["The hull is built from a list of measured and predicted phases of these elements, in the same method. Most of those were relaxed by a learned potential and then loosely by DFT, which in a few left the potential's cell as it was.", "A label such as Li1 counts that element's sites, in the structure's order.", "The formation energy is relative to bcc Li, diamond Ge and F₂ molecules.", "The gap of a halide in r²SCAN is typically 25 to 35% too narrow, by our tests."], "values": {"formation_energy_eV_per_atom": -2.964, "energy_above_hull_meV_per_atom": 0, "cohesive_energy_eV_per_atom": 4.33, "band_gap_eV": 7.55, "gap_is_direct": true, "least_direct_gap_eV": 7.55, "density_g_per_cm3": 3.6, "volume_Å3_per_atom": 10.26, "magnetic_order": "none", "dimensions_of_bonding": 3, "is_polar": false, "nearest_neighbours_Å": {"Ge–F": 1.8, "Li–F": 1.94}, "neighbours": {"Li1": "6 F (2 at 1.97, 2 at 2.09 and 2 at 2.14 Å) [LiF₆ octahedron, angles 70 to 102°]", "Li2": "6 F (2 at 1.94, 2 at 2.01 and 2 at 2.11 Å) [LiF₆ octahedron, angles 74 to 101°]", "Ge1 and Ge2": "6 F at 1.80 Å [GeF₆ octahedron]", "F1, F2 and F3": "1 Ge at 1.80 Å and 2 Li at 1.94 to 2.14 Å"}, "shortest_distances_of_other_pairs_Å": {"Li–Ge": 2.95, "Li–Li": 3.61}, "lowest_mixture_of_other_formulas": [{"formula": "LiGeF5", "space_group": "C2/c", "share_of_atoms": 0.778, "formation_energy_eV_per_atom": -2.817, "structure_is_from": "Alexandria"}, {"formula": "LiF", "space_group": "Fm-3m", "share_of_atoms": 0.222, "formation_energy_eV_per_atom": -3.171, "structure_is_from": "the Materials Project"}], "energy_above_that_mixture_meV_per_atom": -68}, "measured": ["Measured at an unlisted temperature: a = 8.410 Å and c = 4.620 Å (Comptes Rendus Hebdomadaires des Seances de l'Academie des Sciences, Serie C, Sciences Chimiques 269, 327, 1969; COD 1538488). The relaxed volume is 2.1% smaller. In the measured cell, the relaxed fractional coordinates put every atom within 0.27 Å of its measured place.", "Measured: volume 10.48 Å³/atom (diffraction)."], "structure": {"cell": {"a": 8.371, "c": 4.566}, "sites": [["Li", "3e", 0.3664, 0, 0], ["Li", "3f", 0.7012, 0, 0.5], ["Ge", "1a", 0, 0, 0], ["Ge", "2d", "1/3", "2/3", 0.4908], ["F", "6g", 0.0968, 0.2053, 0.2216], ["F", "6g", 0.1288, 0.5788, 0.2676], ["F", "6g", 0.2235, 0.4611, 0.7132]], "relaxed_in": "r²SCAN", "before_relaxation": {"source": "a measured one from the Crystallography Open Database", "space_group": "P321", "cell": {"a": 8.41, "c": 4.62}, "sites": [["Li", "3e", 0.34, 0, 0], ["Li", "3f", 0.67, 0, 0.5], ["Ge", "1a", 0, 0, 0], ["Ge", "2d", "1/3", "2/3", 0.49], ["F", "6g", 0.1, 0.2, 0.22], ["F", "6g", 0.13, 0.57, 0.27], ["F", "6g", 0.23, 0.46, 0.71]]}}, "notes_on_the_results": {"notes": ["DFT reaches this structure both by itself and after a learned potential has taken the relaxation's first steps. No distortion of lower symmetry was looked for, except any that an order of spins or orbitals brings, so the crystal may be unstable against one.", "Through its 6 F, Li1 shares an edge with 1 Ge, and corners with 6 Li (Li–F–Li 125 to 126°) and 4 Ge. Through its 6 F, Li2 shares edges with 2 Ge, and corners with 6 Li (Li–F–Li 125 to 126°) and 2 Ge. Through its 6 F, each Ge shares edges with 3 Li, and corners with 6 Li.", "Another structure of this formula, one from the Materials Project in space group P4_2/mnm, lies 4 meV per atom below the crystal, which counts as a tie, and its volume is about 2% smaller.", "The relaxed crystal is itself among the listed phases, one from the Materials Project, and the Materials Project or the COD lists a sample in its space group.", "No moments survive from a start with parallel spins.", "The band gap is direct, at Γ."]}, "run_times": {"relaxation_and_ground_state": ["r²SCAN single point, 3 runs (27 atoms): from 24 s to 34 s (both of those: 36 k-points, spin-polarised) on 4 vCPUs (Intel Xeon), summing to 89 s.", "r²SCAN relaxation, 2 runs (27 atoms, 36 k-points, 5 steps): 11 to 24 s each on 4 vCPUs.", "r²SCAN single point with band energies (27 atoms, 36 k-points, bands at 54 k-points): 17 s on 4 vCPUs (AMD EPYC 9R05).", "r²SCAN single point with band energies (27 atoms, 36 k-points, bands at 27 k-points): 3 s on one H100 GPU.", "Together these used 9.4 vCPU-minutes and 3 s of an H100."]}}